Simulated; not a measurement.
{"formula": "Zr2Ga", "space_group": "I4/mcm", "property": "surface energy and work function", "of": {"face": "(1 0 0)", "termination": "half a plane of Ga, with Zr at 1.03 Å beneath it as cut"}, "method": {"name": "r²SCAN on a slab", "program": "dft", "known_error": "In our r²SCAN tests, work functions were 0.2 eV too low on average and up to 0.7 (37 faces of 16 crystals), and five elements' mean surface energies within 21% of measurement; compounds' are untested."}, "notes": ["The surface stress is rough: in our test on one face of a metal, it went from 0.8 to 1.9 N/m with the mesh and the thickness.", "The cut leaves half of one plane on each side, and a face that ends in a whole plane can have very different values.", "The cut breaks 27.4 Zr–Zr (2.92 to 3.59 Å) and 21.9 Zr–Ga (2.88 Å) bonds per nm², for the two new faces together.", "The slab is bare and stoichiometric. A learned potential (PET-OMat) chose its cut and starting positions, from which r²SCAN relaxed it. A reconstruction may have been missed, and no other thickness was tried."], "caution": "The crystal's structure or ground state is in some doubt; see the notes after the results.", "structure": {"cell": {"a": 6.7, "c": 5.441}, "sites": [["Zr", "8h", 0.154, 0.654, 0], ["Ga", "4a", 0, 0, 0.25]], "relaxed_in": "r²SCAN", "starting_structure": "a measured one from the Crystallography Open Database", "slab": {"atoms": 60, "thickness_A": 16.8, "surface_cell": {"a": 5.44, "b": 13.4, "gamma": 90.0}}}, "values": {"surface_energy_J_per_m2": 2.09, "work_function_eV": 3.96, "tensile_surface_stress_averaged_over_directions_N_per_m": 2.2, "outer_atoms_move_out_from_slab_middle_A": {"Ga": -0.06}}, "ground_state": {"method": "r²SCAN", "program": "dft", "energy_above_hull_meV_per_atom": 0, "magnetic_order": "none"}, "notes_on_the_results": {"notes": ["Another cut of this face gives 2.15 J/m².", "The remaining notes are on the crystal's structure and ground state.", "Learned potentials relaxed some other structures of this formula and put them higher, and DFT didn't calculate them, so one may still be lower."]}, "run_times": {"this_property": ["The learned potential PET-OMat, first guess at the structure, which DFT may not use (6 atoms): 11 s on 4 vCPUs (Intel Xeon).", "The learned potential PET-OMat, screening and relaxations of candidate slabs, 3 runs (at most 112 atoms): from 37 s (1 face) to 2.5 min (14 faces) on 16 vCPUs (AMD EPYC), summing to 4.0 min.", "r²SCAN relaxation in a fixed cell (24 atoms, 49 k-points, cell with vacuum, 6 steps): 32 s on 16 vCPUs (AMD EPYC).", "r²SCAN relaxation in a fixed cell (18 atoms, 49 k-points, cell with vacuum, 5 steps): 83 s on 4 vCPUs (Intel Xeon Platinum 8375C).", "r²SCAN single point, 4 runs: from 24 s (6 atoms, 1,600 k-points) to 3.4 min (24 atoms, 100 k-points, cell with vacuum) on 4 vCPUs, summing to 4.8 min.", "r²SCAN relaxation in a fixed cell, 2 runs (cell with vacuum): 20 s (30 atoms, 42 k-points, 6 steps) and 80 s (60 atoms, 21 k-points, 8 steps) on 16 vCPUs (AMD EPYC).", "r²SCAN single point, 3 runs: from 13 s (12 atoms, 1,000 k-points) to 62 s (60 atoms, 50 k-points, cell with vacuum) on 16 vCPUs (AMD EPYC), summing to 94 s.", "r²SCAN single point (6 atoms, 1,800 k-points): 63 s on 4 vCPUs (Intel Xeon).", "Together these used 2.6 vCPU-hours.", "These runs were for 4 cuts of its faces together."]}}